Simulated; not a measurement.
{"formula": "CoNi14Al", "space_group": "Amm2", "property": "relaxed structure and formation energy", "method": {"name": "r²SCAN", "program": "dft", "known_error": "On magnetic metals in our tests, it missed measured formation enthalpies by 0.08 eV per atom and volumes by 2% on average. Its competing phases and elements may have used any of our builds. Put on one zero, their energies agreed within 0.13 meV per atom in nine of ten, but about one magnetic run in fifty ended in another state."}, "notes": ["A learned potential took the relaxation's first steps, and DFT finished it. No distortion of lower symmetry was looked for, except any that an order of spins or orbitals brings, so the crystal may be unstable against one.", "The hull is built from a list of measured and predicted phases of these elements, in the same method. Most of those were relaxed by a learned potential and then loosely by DFT, which in a few left the potential's cell as it was.", "In our tests the cohesive energies of 22 transition metals missed by 0.4 eV per atom on average, and a compound carries its elements' errors in proportion.", "The states at the Fermi level are averaged over about 0.1 eV.", "A label such as Ni1 counts that element's sites, in the structure's order.", "The formation energy is relative to ferromagnetic fcc Co (lower in r²SCAN than its usual form), ferromagnetic fcc Ni and fcc Al.", "Our list of phases has no other structure of this formula, so none was compared.", "r²SCAN puts the magnetic metals Cr, Fe and Co too low in energy beside many of their compounds, so one that has been made can seem unstable, most of all where that element is among its competing phases. In our tests, the formation energies of CoSb, Co₂P, Zr₂Co, HfCo₂, FeGe, FeSi and Cr₃Si lay about 0.1 to 0.2 eV per atom above measured ones, but those of Pt's alloys with Cr or Fe (CrPt₃, FePt, FePt₃ and Fe₃Pt) lay about as far below.", "r²SCAN can give a metal moments that are too large, or that the real one lacks, and can choose the wrong order."], "values": {"formation_energy_eV_per_atom": -0.065, "energy_above_hull_meV_per_atom": 45, "cohesive_energy_eV_per_atom": 4.66, "band_gap_eV": 0.0, "states_at_fermi_level_per_eV_per_atom": 1.09, "unenhanced_sommerfeld_coefficient_mJ_per_K2_per_mol_of_atoms": 2.56, "density_g_per_cm3": 8.84, "volume_Å3_per_atom": 10.66, "magnetic_order": "ferromagnetic", "kind_of_order_is_decided_in_this_method": true, "net_moment_μB_per_formula_unit": 10.75, "dimensions_of_bonding": 3, "is_polar": true, "nearest_neighbours_Å": {"Co–Ni": 2.45, "Ni–Ni": 2.46, "Ni–Al": 2.47}, "neighbours": {"Co": "10 Ni (2 at 2.45, 2 at 2.46 and 6 at 2.48 Å) and 2 Al at 2.47 Å [anticuboctahedron]", "Ni1, Ni2 and Ni6": "12 Ni at 2.46 to 2.48 Å [anticuboctahedron]", "Ni3": "1 Co at 2.45 Å and 11 Ni (2 at 2.46, 6 at 2.47 and 3 at 2.48 Å) [cuboctahedron]", "Ni4": "11 Ni (2 at 2.46, 7 at 2.47 and 2 at 2.49 Å) and 1 Al at 2.47 Å [cuboctahedron]", "Ni5": "2 Co at 2.46 and 2.48 Å, 8 Ni at 2.46 to 2.49 Å and 2 Al at 2.47 Å [anticuboctahedron]", "Ni7": "10 Ni (3 at 2.46, 4 at 2.47 and 3 at 2.48 Å), 1 Co at 2.48 Å and 1 Al at 2.48 Å [cuboctahedron]", "Al": "10 Ni (6 at 2.47 and 4 at 2.48 Å) and 2 Co at 2.47 Å [anticuboctahedron]"}, "lowest_mixture_of_other_formulas": [{"formula": "CoNi8", "space_group": "I4/mmm", "share_of_atoms": 0.562, "formation_energy_eV_per_atom": -0.007, "structure_is_from": "Alexandria"}, {"formula": "Ni3Al", "space_group": "Pm-3m", "share_of_atoms": 0.25, "formation_energy_eV_per_atom": -0.424, "structure_is_from": "the Materials Project"}, {"formula": "Ni", "share_of_atoms": 0.188}], "energy_above_that_mixture_meV_per_atom": 45}, "structure": {"cell": {"a": 8.076, "b": 4.939, "c": 8.551}, "sites": [["Co", "2a", 0, 0, 0], ["Ni", "2b", 0.5, 0, 0.1692], ["Ni", "2b", 0.5, 0, 0.6699], ["Ni", "4c", 0.2491, 0, 0.837], ["Ni", "4c", 0.2512, 0, 0.3364], ["Ni", "4d", 0, 0.2492, 0.7514], ["Ni", "4e", 0.5, 0.2503, 0.4186], ["Ni", "8f", 0.25, 0.2489, 0.0863], ["Al", "2a", 0, 0, 0.5014]], "relaxed_in": "r²SCAN", "before_relaxation": {"source": "a calculated one from the Alexandria database", "space_group": "Amm2", "cell": {"a": 8.156, "b": 4.991, "c": 8.642}, "sites": [["Co", "2a", 0, 0, 0], ["Ni", "2b", 0.5, 0, 0.1668], ["Ni", "2b", 0.5, 0, 0.6671], ["Ni", "4c", 0.2491, 0, 0.8346], ["Ni", "4c", 0.2511, 0, 0.3337], ["Ni", "4d", 0, 0.2492, 0.7512], ["Ni", "4e", 0.5, 0.2498, 0.4169], ["Ni", "8f", 0.2497, 0.2486, 0.0839], ["Al", "2a", 0, 0, 0.5005]]}}, "notes_on_the_results": {"notes": ["The relaxed crystal is itself among the listed phases, one from Alexandria."]}, "run_times": {"relaxation_and_ground_state": ["The learned potential PET-OMat, first guess at the structure, which DFT may not use (16 atoms): 10 s on 4 vCPUs (Intel Xeon).", "r²SCAN single point, 2 runs (16 atoms): 63 s (288 k-points, light settings) and 64 s (75 k-points, spin-polarised) on 4 vCPUs (Intel Xeon).", "r²SCAN single point, 56 runs (spin-polarised): from 16 s (16 atoms, 288 k-points, light settings) to 5.0 min (16 atoms, 1,372 k-points) on 16 vCPUs, summing to 53 min.", "r²SCAN relaxation, 7 runs (spin-polarised): from 24 s (16 atoms, 256 k-points, 5 steps) to 6.4 min (32 atoms, 128 k-points, 8 steps) on 16 vCPUs, summing to 20 min.", "r²SCAN single point with band energies (16 atoms, 1,372 k-points, bands at 219 k-points, spin-polarised): 2.2 min on 16 vCPUs (AMD EPYC).", "Together these used 20 vCPU-hours."]}}